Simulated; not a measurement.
{"material": "amorphous Si₆₆Ca₃₄ oxynitride with 52% N", "nominal_atomic_percent": {"Ca": 14.67, "N": 29.56, "O": 27.29, "Si": 28.48}, "how_its_cells_were_made": "The learned potential PET-MAD-S 1.6 cooled 6 melts of about 102 atoms (starting temperature 3500 to 4200 K) at 77 to 92 K/ps, with its pressure corrected to DFT's, to 45% of their starting temperature, and then to 300 K in a few ps. VASP, in r²SCAN+rVV10 without spin, then relaxed each glass's atoms and volume at 0 K. Springs kept the hot anions from pairing. So fast a quench leaves more disorder than a real glass has, and the composition may really crystallise or unmix.", "cell": "Number 6 of 6. One cell's values scatter about the glass's.", "atoms_in_the_cell": {"Ca": 15, "N": 30, "O": 28, "Si": 29}, "structure": {"method": "A learned potential's quench, last relaxed in r²SCAN+rVV10 by our DFT code.", "cubic_cell_side_angstrom": 10.844, "positions_angstrom": {"Ca": [[0.02, 3.76, 1.14], [5.51, 10.43, 7.3], [0.91, 4.55, 4.25], [0.39, 9.22, 4.45], [9.82, 1.07, 6.99], [4.33, 1.96, 4.83], [3.22, 7.43, 3.39], [2.59, 9.75, 0.12], [8.45, 2.81, 9.49], [3.91, 2.68, 8.06], [8.61, 6.35, 10.2], [7.79, 9.86, 4.92], [2.12, 7.2, 6.77], [9.99, 9.12, 8.74], [7.5, 1.86, 2.33]], "N": [[4.82, 8.4, 10.2], [10.33, 0.99, 9.53], [0.38, 10.72, 1.39], [6.82, 5.17, 0.15], [3.07, 1.12, 1.83], [6.73, 8.74, 0.86], [0.22, 6.89, 8.6], [7.02, 6.05, 7.63], [1.16, 8.06, 2.33], [4.04, 9.2, 1.87], [2.13, 5.42, 2.14], [10.27, 5.81, 2.99], [0.01, 6.08, 0.43], [6.5, 2.48, 10.69], [4.06, 3.95, 0.55], [9.37, 8.4, 1.9], [7.86, 3.22, 7.16], [0.15, 2.59, 5.73], [1.61, 2.49, 10.77], [4.21, 6.73, 7.99], [7.56, 8.46, 9.0], [4.86, 6.48, 1.61], [2.67, 6.71, 10.47], [0.52, 2.29, 2.99], [4.45, 10.7, 4.11], [1.69, 0.35, 4.15], [3.22, 10.81, 6.67], [6.75, 2.4, 4.59], [9.46, 5.53, 6.54], [2.82, 3.34, 5.93]], "O": [[7.25, 5.06, 5.11], [4.74, 4.22, 4.23], [0.61, 9.98, 7.25], [7.77, 10.46, 2.79], [8.77, 10.37, 0.3], [5.57, 0.62, 1.5], [6.12, 10.71, 9.75], [8.89, 8.11, 6.85], [7.54, 6.6, 2.42], [9.94, 0.32, 4.79], [5.26, 4.32, 9.02], [5.46, 1.8, 6.86], [9.72, 4.56, 9.08], [2.06, 0.24, 9.2], [6.41, 8.62, 6.42], [9.31, 2.06, 0.91], [7.63, 0.56, 6.57], [8.82, 7.6, 4.43], [0.5, 8.61, 10.6], [1.01, 4.73, 7.27], [4.1, 1.47, 10.28], [6.62, 4.25, 2.63], [4.95, 4.65, 6.63], [2.66, 8.77, 8.6], [2.57, 8.77, 5.04], [0.3, 7.31, 5.54], [1.47, 2.34, 8.07], [2.92, 5.92, 5.11]], "Si": [[3.03, 10.33, 5.02], [5.69, 3.97, 10.58], [3.35, 5.56, 0.97], [9.97, 0.69, 0.35], [1.33, 3.21, 6.7], [3.17, 2.38, 0.53], [0.71, 6.4, 1.98], [2.13, 10.2, 7.79], [6.42, 9.06, 10.04], [1.09, 1.57, 9.47], [7.32, 7.79, 7.45], [5.38, 5.57, 7.91], [8.09, 9.5, 1.56], [0.11, 8.95, 1.4], [10.51, 5.41, 7.95], [9.06, 6.97, 2.9], [3.67, 7.55, 9.29], [0.9, 6.92, 10.16], [4.32, 10.76, 2.43], [5.09, 8.17, 1.08], [6.44, 5.63, 1.71], [3.78, 4.65, 5.51], [6.98, 2.07, 6.28], [1.45, 0.95, 2.48], [5.64, 1.09, 10.75], [9.62, 7.05, 5.8], [0.27, 1.45, 4.49], [7.89, 4.83, 6.64], [6.4, 4.0, 4.23]]}}, "density": {"method": "The volume that VASP's r²SCAN+rVV10 gave after the learned potential's quench.", "known_error": "It was 4% from the measured density (root mean square) in 45 oxide glasses and dense films.", "g_per_cm3": 2.97}, "thermal_conductivity": {"method": "Calculated by the harmonic theory of Allen and Feldman, in r²SCAN+rVV10 without spin, by our plane-wave PAW DFT code. That relaxed the cell's atoms again at its volume, to 0.003 eV/Å, and found its force constants by perturbation theory, at 500 eV and Γ. They were interpolated to 4×4×4 wavevectors, with the long-ranged forces of the Born charges. A mode's diffusivity sums its couplings to the others by the heat flux, and we gave that sum's delta function a Gaussian's standard deviation of 1.4 meV, which is four spacings of the lower half of the modes. The modes have Bose–Einstein statistics, and the structure is frozen at every temperature. Anharmonicity, the long free paths of sound waves, any electrons' heat and a film's interfaces are left out.", "known_error": "It usually reads low, and it failed its check on films. For about 55 bulk oxide glasses at room temperature, it gave a median 0.8 of the measured value, and 0.65 to 1.1 for eight in ten. About a quarter of those were measured as diffusivities, which we multiplied by our own heat capacities. For 19 oxide and nitride films the median was 0.8 too, but that range was 0.5 to 1.6, and it predicted the changes between one laboratory's films no better than assuming none. In–Zn and In–Ga–Zn oxides read 0.45 to 0.75, and no oxide of Hf or Zr could be checked. Other temperatures are nearly unchecked, and the cold values can be much lower still, as Si₃N₄'s was at 100 K.", "at_300_k_w_per_m_k": 1.04, "along_x_y_and_z_at_300_k_w_per_m_k": [0.986, 1.04, 1.09], "by_temperature_w_per_m_k": {"100 K": 0.471, "150 K": 0.693, "200 K": 0.848, "250 K": 0.958, "300 K": 1.04, "400 K": 1.15, "500 K": 1.21, "600 K": 1.25}}, "dielectric_response": {"method": "Perturbation theory in r²SCAN+rVV10 by our DFT code, on a shifted 2×2×2 mesh, with the ions' part from the harmonic modes at Γ. One soft mode can dominate that part in a cell.", "known_error": "These weren't themselves checked against measurements. In 356 oxide cells both constants were a median 2% above those of a method in VASP, whose static constant erred by about 25% against measured oxides. That one was 1.6 to 1.8 times too high for five of nine films with much La or Zr, and only 0.4 to 0.6 of the four highest measured constants, those of Nb₂O₅, SrTa₂O₆, LaLuO₃ and a bismuth borate.", "electronic_dielectric_constant": 3.42, "static_dielectric_constant": 9.59, "mean_born_charges_e": {"Ca": 2.4, "N": -2.32, "O": -2.01, "Si": 3.1}}, "run_times": ["r²SCAN+rVV10 relaxation, perturbation theory with a field and Allen–Feldman sums in our DFT code (102 atoms): 456 s on 16 vCPUs (AMD EPYC)."]}